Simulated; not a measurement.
{"formula": "W3Mo", "space_group": "Immm", "property": "Raman spectrum", "method": {"name": "harmonic modes at Γ, from force constants by perturbation theory in r²SCAN", "program": "The DFT code, with our own scripts for the modes and their symmetries", "known_error": "In our tests on 8 metals, half of 23 measured Raman lines were met within 2.1%, but three were 13 to 15% off."}, "notes": ["The lines' areas aren't calculated.", "The k-points can move a metal's low modes far: in our tests a denser mesh raised one by half in one metal, and made a large imaginary one real in another.", "The values leave out spin–orbit coupling."], "caution": "Some of these results are doubtful; see the notes after them.", "structure": {"cell": {"a": 3.164, "b": 4.476, "c": 8.95}, "sites": [["W", "2a", 0, 0, 0], ["W", "4j", 0.5, 0, 0.2501], ["Mo", "2c", 0.5, 0.5, 0]], "relaxed_in": "r²SCAN", "starting_structure": "a calculated one from the Alexandria database"}, "values": {"lines_allowed_by_symmetry": 3, "strongest_line_cm-1": null, "strongest_line_percent_of_area": null, "strongest_line_efficiency_1e-9_per_cm_per_sr": null, "total_efficiency_1e-9_per_cm_per_sr": null, "lines": [{"frequency_cm-1": 155, "symmetry": "B2g", "kinetic_energy_and_motion": "W 100%"}, {"frequency_cm-1": 181, "symmetry": "Ag", "kinetic_energy_and_motion": "W 100%"}, {"frequency_cm-1": 205, "symmetry": "B3g", "kinetic_energy_and_motion": "W 100%"}], "optical_modes_by_where_symmetry_allows_them": {"Raman": "Ag + B2g + B3g", "infrared": "2B1u + 2B2u + 2B3u"}}, "ground_state": {"method": "r²SCAN", "program": "dft", "energy_above_hull_meV_per_atom": 2, "magnetic_order": "none"}, "notes_on_the_results": {"notes": ["In r²SCAN the crystal has no gap, so any laser would be in resonance.", "A separate calculation of its harmonic spectrum, by frozen waves, found no imaginary mode at its own wavevectors."]}, "run_times": {"this_property": ["r²SCAN DFPT Γ-point phonons with their ground state (4 atoms, 3,456 k-points): 8.3 min on 16 vCPUs (Intel Xeon)."]}}